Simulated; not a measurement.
{"formula": "LaPd3Se4", "space_group": "Pm-3n", "property": "Bader charges", "method": {"name": "r²SCAN, with Bader's analysis of the density", "program": "our DFT code", "known_error": "In our tests on over 100 crystals, our DFT code's and VASP's mean charges of an element differed by 0.01 e in the median, and by about 0.3 e at most, in perchlorates, where our DFT code's match a calculation with all the electrons."}, "notes": ["A Bader charge is not an oxidation state: in a salt it's usually smaller, and in an alloy it also counts how the atoms share the space.", "Our own script averages the atoms' charges, and gives any maximum of the density on a bond between two like atoms of a non-metal or metalloid to those atoms.", "Electrons between the atoms, as in an electride, count as an atom's unless the density has a maximum there."], "structure": {"cell": {"a": 7.079}, "sites": [["La", "2a", 0, 0, 0], ["Pd", "6c", 0.25, 0, 0.5], ["Se", "8e", 0.25, 0.25, 0.25]], "relaxed_in": "r²SCAN", "starting_structure": "a calculated one, made by putting other elements into a structure from the Materials Project or the Crystallography Open Database and relaxing it with the learned potential PET-OMat"}, "values": {"mean_charges_e": {"La": 1.85, "Pd": 0.15, "Se": -0.57}, "mean_basin_volumes_Å3": {"La": 20.5, "Pd": 20.6, "Se": 23.7}}, "ground_state": {"method": "r²SCAN", "program": "our DFT code", "energy_above_hull_meV_per_atom": 0, "magnetic_order": "none"}, "run_times": {"this_property": ["Our DFT code, r²SCAN single point with Bader charges (16 atoms, 256 k-points): 43 s on 4 vCPUs (Intel Xeon)."]}}